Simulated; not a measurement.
{"formula": "MnCO3", "space_group": "R-3c", "property": "relaxed structure and ground state", "method": {"name": "r²SCAN+D4", "program": "dft", "in_general": "The crystal is relaxed with density functional theory in a plane-wave PAW code, using r²SCAN+D4, with spin. That is r²SCAN, a meta-GGA functional, with the D4 correction for dispersion forces. DFT starts from a learned potential's guess (PET-MAD or PET-OMat) where that lies near the starting structure, and from the starting structure too where the guess goes far. A few collinear magnetic orders are tried wherever a moment survives, and the relaxation keeps the starting symmetry unless such an order lowers it. All this is at 0 K, for perfectly ordered crystals, without zero-point energy, spin–orbit coupling or a Hubbard U. D4 adds an attraction between pairs of atoms, whose strength goes by their elements, their numbers of neighbours and their estimated charges, and a term for triples. For many elements the pairs' strength can change abruptly with the number of neighbours, which put steps of up to 40 meV per atom in the energies of their measured crystals as we scaled the cells. Such steps turned up with Be, Na, Mg, K, Ca, Cr, Mn, Fe, Co, Ni, Rb, Sr, Tc, Ru, Pd, In, Sn, Cs, Ba, Eu, Re, Os, Tl and Pb, though seldom with some of them. Smaller ones, of up to about 7 meV per atom, also turned up with some of the other elements, most often Mo and W."}, "notes": ["The dispersion term of r²SCAN+D4 can change abruptly with an atom's number of neighbours. As we scaled measured crystals' cells, this put steps of up to 36 meV per atom in the energies of some with Mn. We didn't check this crystal or its elements' references for such a step. One could make its cell and energy wrong."], "values": {"volume_Å3_per_atom": 10.15, "density_g_per_cm3": 3.76, "formation_energy_eV_per_atom": -1.783, "band_gap_eV": 3.43, "least_direct_gap_eV": 3.47, "magnetic_order": "antiferromagnetic", "net_spin_moment_μB_per_formula_unit": 0.0, "largest_atomic_spin_moment_μB": 4.25}, "structure": {"cell": {"a": 4.763, "c": 15.492}, "sites": [["Mn", "6b", 0, 0, 0], ["C", "6a", 0, 0, 0.25], ["O", "18e", 0.2699, 0, 0.25]], "relaxed_in": "r²SCAN+D4", "starting_structure": "a measured one from the Crystallography Open Database", "before_relaxation": {"space_group": "R-3c", "cell": {"a": 4.773, "c": 15.642}, "sites": [["Mn", "6b", 0, 0, 0], ["C", "6a", 0, 0, 0.25], ["O", "18e", 0.2695, 0, 0.25]]}}, "measured": ["Measured at an unlisted temperature: a = 4.773 Å and c = 15.642 Å (Maslen et al., Acta Crystallographica B, 1995; COD 2101387). The relaxed volume is 1.4% smaller. In the measured cell, the relaxed fractional coordinates put every atom within 0.01 Å of its measured place."], "notes_on_the_results": {"notes": ["Relaxed MnCO₃: space group R-3c, 10 atoms in the primitive cell, 10.15 Å³ per atom, 3.76 g/cm³", "Neighbours: Mn has 6 O at 2.18 Å [MnO₆ octahedron]. C has 3 O at 1.29 Å. O has 1 C at 1.29 Å and 2 Mn at 2.18 Å. The shortest Mn–Mn distance is 3.77 Å.", "Formation energy: −1.783 eV per atom, from antiferromagnetic δ-Mn (space group Im-3m, not its usual form), graphite (space group P6_3/mmc) and O₂ molecules.", "Magnetism: antiferromagnetic, with no net moment. Spins are opposed in all of the Mn–Mn pairs at 3.77 Å and in none at 4.76 Å. The spins form alternating (001) layers, 2.6 Å apart. The moments within atomic spheres, whose radii are about 0.4 of each atom's shortest bond and so grow with it, are Mn ±4.25 μB.", "This is the lowest state found from six collinear starts. On the structure relaxed from parallel spins, rougher runs with fewer k-points give the states these energies in meV per Mn, by the share of Mn–Mn pairs that are opposed: this order (all at 3.77 Å and none at 4.76 Å), −22; 2/3 at 3.77 Å and 2/3 at 4.76 Å, −15.1; half at 3.77 Å and 2/3 at 4.76 Å, −13.3; 1/3 at 3.77 Å and 2/3 at 4.76 Å, −11.5; parallel, 0. With the full k-points, and relaxed only where that promised a gain, this state lies 22 meV per Mn below parallel spins. Relaxing this order promised next to no gain, so its structure is the one to which the parallel start relaxed. The list leaves out further states, from −11.0 up.", "Band gap (r²SCAN+D4): 3.43 eV, indirect, from the zone-boundary point k = (0.5, 0, 0.5) to the zone-boundary point k = (0, 0, 1.5). The least direct gap is 3.47 eV, at the zone-boundary point k = (0, 0, 1.5). Here k is in the reciprocal axes of the conventional cell."]}, "run_times": {"this_calculation": ["r²SCAN+D4 single point, 8 runs (spin-polarised): from 7 s (10 atoms, 4×4×4 k-mesh, light settings) to 26 s (10 atoms, 432 k-points) on 4 vCPUs (Intel Xeon), summing to 2.2 min.", "r²SCAN+D4 single point (10 atoms, 432 k-points, spin-polarised): 5 s on 16 vCPUs (AMD EPYC).", "r²SCAN+D4 relaxation (10 atoms, 108 k-points, spin-polarised, 5 steps): 60 s on 4 vCPUs (Intel Xeon).", "r²SCAN+D4 single point with band energies, 2 runs (10 atoms, 432 k-points, spin-polarised): 5 s (bands at 51 k-points) and 8 s (bands at 140 k-points) on 16 vCPUs (AMD EPYC).", "Together these used 18 vCPU-minutes."]}}